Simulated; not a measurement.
{"formula": "SnGe3Te4", "space_group": "R3m", "property": "orbital make-up of the electronic states", "method": {"name": "r²SCAN+rVV10, with Löwdin's projections of the states", "program": "our DFT code", "known_error": "In our tests on 61 crystals, our DFT code and VASP agreed within 0.05 eV on a centre and 1 point on a share nine times in ten, but another choice of orbitals often changes a share by 10 to 60% of itself, and typically moves a centre by 0.1 eV, or by 0.3 for an early metal's d and 0.7 for a metal's p."}, "notes": ["Our DFT code projects the states on free atoms' orbitals, made orthogonal by Löwdin's method, and our own script averages over energy, so counts and shares are approximate.", "A shell's centre is the mean energy of the middle 80% of its filled states, over all its element's atoms, and its marks are the means around their 10% and 90% points. Its count includes its share of the bonds, so a formally empty shell has one too.", "Energies are from the valence-band top, and states are counted down to −17 eV. A shell may have gaps between its marks, so its centre is a mean and needn't be a level. Weight in a distant band can pull a mark far out, and the centre too.", "The shares of the highest filled and the lowest empty state are means over any states that are degenerate with them. Those within 0.3 eV can differ, since a flatter band nearby can outweigh that state.", "The rest of the states lies in shells that aren't named, such as most elements' outer s, or in no orbital, as between the atoms.", "These states are calculated without spin–orbit coupling, which would split Sn 5p and Te 5p, and could mix or swap the make-up of the band edges.", "The remaining notes are on the crystal's structure and ground state.", "The ground state's two gaps alone don't show whether spin–orbit coupling has inverted the bands."], "caution": "Some of these results are doubtful; see the notes after them.", "values": {"filled_shells": {"Sn 5s": {"electrons_per_atom": 1.8, "centre_eV": -6.66, "lower_mark_eV": -10.5, "upper_mark_eV": -1.2}, "Sn 5p": {"electrons_per_atom": 2.1, "centre_eV": null, "lower_mark_eV": null, "upper_mark_eV": -1.5}, "Ge 4s": {"electrons_per_atom": 1.9, "centre_eV": -7.97, "lower_mark_eV": -11.5, "upper_mark_eV": -2.0}, "Ge 4p": {"electrons_per_atom": 2.2, "centre_eV": null, "lower_mark_eV": null, "upper_mark_eV": -1.7}, "Te 5s": {"electrons_per_atom": 1.8, "centre_eV": -11.96, "lower_mark_eV": -13.2, "upper_mark_eV": -7.2}, "Te 5p": {"electrons_per_atom": 4.1, "centre_eV": -3.57, "lower_mark_eV": -7.4, "upper_mark_eV": -1.5}}, "shares_within_0.3_eV_of_the_valence_band_top_percent": {"Te 5p": 32, "Sn 5p": 24, "Sn 5s": 19, "Ge 4p": 14, "Te 5s": 5, "Ge 4s": 2, "the rest": 3}, "shares_within_0.3_eV_of_the_conduction_band_bottom_percent": {"Ge 4p": 63, "Te 5s": 11, "Te 5p": 9, "Sn 5p": 9, "Ge 4s": 2, "Sn 5s": 1, "the rest": 4}, "shares_of_the_highest_filled_state_percent": {"Ge 4p": 36, "Te 5p": 33, "Sn 5s": 21, "Te 5s": 6, "Sn 5p": 1, "Ge 4s": 1, "the rest": 3}, "shares_of_the_lowest_empty_state_percent": {"Ge 4p": 77, "Te 5s": 14, "Sn 5p": 2, "Te 5p": 2, "the rest": 4}}, "structure": {"cell": {"a": 8.494, "c": 11.069}, "sites": [["Sn", "3a", 0, 0, 0], ["Ge", "9b", 0.1666, 0.8334, 0.315], ["Te", "3a", 0, 0, 0.5189], ["Te", "9b", 0.1694, 0.8306, 0.8517]], "relaxed_in": "r²SCAN+rVV10", "starting_structure": "an ordered model of a disordered alloy, made by putting other elements into a structure from the Materials Project or the Crystallography Open Database and relaxing it with the learned potential PET-OMat"}, "ground_state": {"method": "r²SCAN+rVV10", "program": "our DFT code", "energy_above_hull_meV_per_atom": 38, "magnetic_order": "none"}, "notes_on_the_results": {"notes": ["Part of Sn 5p lies far down, among the s bands, which pull its lower mark down to −12.0 eV, and can pull its centre too, which comes out at −4.63 eV, so neither is given as a value.", "Part of Ge 4p lies far down, among the s bands, which pull its lower mark down to −10.4 eV, and can pull its centre too, which comes out at −4.06 eV, so neither is given as a value.", "At the valence-band top the band is so light that few k-points lie near it, so the shares within 0.3 eV of it may be off by 10 points.", "The remaining notes are on the crystal's structure and ground state.", "In r²SCAN+rVV10, a gap as narrow as this crystal's is often half the real one, or less."]}, "run_times": {"this_property": ["Our DFT code, r²SCAN+rVV10 single point with density of states (8 atoms, 5×5×5 k-mesh, 9×9×9 k-mesh for the density of states): 26 s on 16 vCPUs (AMD EPYC)."]}}